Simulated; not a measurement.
{"formula": "Ce3Pd3Bi4", "space_group": "I-43d", "property": "a calculation that gave no result", "of": "relaxed structure and ground state", "method": {"name": "OFR2", "program": "VASP 6.6.1", "in_general": "The crystal is relaxed with density functional theory in VASP, a plane-wave PAW code, using OFR2, a meta-GGA functional that takes the density's Laplacian in place of the orbitals' kinetic energy, with spin. DFT starts from a learned potential's guess (PET-MAD or PET-OMat) where that lies near the starting structure, and from the starting structure too where the guess goes far. A few collinear magnetic orders are tried wherever a moment survives, and the relaxation keeps the starting symmetry unless such an order lowers it. All this is at 0 K, for perfectly ordered crystals, without zero-point energy, spin–orbit coupling, a Hubbard U or long-range dispersion forces. VASP gives the energies, forces and stresses, and our own optimiser moves the atoms and the cell, with the stress corrected for the finite cutoff. In our tests 14 of 17 magnets with up to four atoms gave a result, for 4 to 38 core-hours each, and most larger ones hadn't after three hours on 16 CPUs. Its stress missed its energy's slope by enough to move the volumes of elemental H, Mn and Fe by 4 to 5%, and its forces on Zr were noisy by up to 0.08 eV/Å. Two elements that it doesn't take here converged in it to energies that seem too low by over 0.1 eV per atom, and a compound could do the same."}, "notes": ["Its times may leave out other runs that it had begun."], "structure": {"relaxed_in": null, "starting_structure": "a calculated one from the Materials Project", "before_relaxation": {"space_group": "I-43d", "cell": {"a": 10.017}, "sites": [["Ce", "12a", 0.375, 0, 0.25], ["Pd", "12b", 0.875, 0, 0.25], ["Bi", "16c", 0.0849, 0.0849, 0.0849]]}}, "notes_on_the_results": {"notes": ["The electrons did not reach self-consistency."]}, "run_times": {"this_calculation": ["VASP, OFR2 single point, 2 runs (20 atoms, light settings): 33 min (4×4×4 k-mesh) and 4.2 h (3×3×3 k-mesh, spin-polarised) on 4 vCPUs (AMD EPYC).", "VASP, OFR2 single point, 6 runs (20 atoms, spin-polarised): from 18 min (4×4×4 k-mesh, light settings) to 4.4 h (5×5×5 k-mesh) on 16 vCPUs, summing to 12 h.", "The learned potential PET-OMat, finite-difference Hessian to precondition DFT's relaxation, 3 runs (20 atoms): 9 to 11 s each on 4 vCPUs (AMD EPYC), summing to 29 s.", "VASP, OFR2 relaxation (20 atoms, 4×4×4 k-mesh, spin-polarised, 3 steps): 2.6 h on 16 vCPUs (AMD EPYC).", "VASP, OFR2 single point, with its SCF unconverged, 5 runs (20 atoms, 4×4×4 k-mesh, spin-polarised, light settings): 2.9 to 4.4 h each on 16 vCPUs, summing to 17 h.", "VASP, OFR2 single point, with its SCF unconverged, 2 runs (20 atoms, 5×5×5 k-mesh, spin-polarised): 5.4 to 8.4 h each on 32 vCPUs (AMD EPYC).", "VASP, check of an input that wasn't run, unfinished, 3 runs: 1 to 3 s each on 16 vCPUs, summing to 6 s.", "VASP, check of an input that wasn't run, unfinished, 3 runs: 2 to 3 s each on 32 vCPUs (AMD EPYC), summing to 8 s.", "VASP, OFR2 single point, unfinished, 2 runs (40 atoms, 32 k-points, spin-polarised, light settings): 10 h each on 32 vCPUs.", "VASP, OFR2 single point, unfinished, 2 runs (20 atoms, 4×4×4 k-mesh, spin-polarised, light settings): 6.0 h each on 16 vCPUs (Intel Xeon).", "VASP, OFR2 relaxation, with its SCF unconverged, 3 runs (20 atoms, spin-polarised): from 2.2 h (4×4×4 k-mesh) to 3.6 h (5×5×5 k-mesh) on 32 vCPUs, summing to 8.1 h.", "VASP, OFR2 relaxation, unfinished (20 atoms, 4×4×4 k-mesh, spin-polarised): 5.0 h on 32 vCPUs (AMD EPYC).", "Together these used 2218 vCPU-hours."]}}